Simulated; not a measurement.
{"formula": "Mg3HfRh4", "space_group": "P4/mmm", "property": "relaxed structure and formation energy", "method": {"name": "r²SCAN", "program": "dft", "known_error": "On alloys and other crystals with few anions or none in our tests, it missed measured formation enthalpies by 0.05 eV per atom and volumes by 1.5% on average. Its competing phases and elements may have used any of our builds. Put on one zero, their energies agreed within 0.13 meV per atom in nine of ten, but about one magnetic run in fifty ended in another state."}, "notes": ["A learned potential took the relaxation's first steps, and DFT finished it. No distortion of lower symmetry was looked for, except any that an order of spins or orbitals brings, so the crystal may be unstable against one.", "The values with spin–orbit coupling rest on a further run, with no atom moved. All the others leave it out.", "The hull is built from a list of measured and predicted phases of these elements, in the same method. Most of those were relaxed by a learned potential and then loosely by DFT, which in a few left the potential's cell as it was.", "In our tests the cohesive energies of 22 transition metals missed by 0.4 eV per atom on average, and a compound carries its elements' errors in proportion.", "The states at the Fermi level are averaged over about 0.1 eV.", "A label such as Mg1 counts that element's sites, in the structure's order.", "The formation energy is relative to hcp Mg, hcp Hf and fcc Rh.", "Our list of phases has no other structure of this formula, so none was compared."], "values": {"formation_energy_eV_per_atom": -0.738, "energy_above_hull_meV_per_atom": 0, "cohesive_energy_eV_per_atom": 4.9, "band_gap_eV": 0.0, "states_at_fermi_level_per_eV_per_atom": 0.36, "unenhanced_sommerfeld_coefficient_mJ_per_K2_per_mol_of_atoms": 0.84, "density_g_per_cm3": 9.0, "volume_Å3_per_atom": 15.28, "magnetic_order": "none", "formation_energy_with_spin_orbit_eV_per_atom": -0.737, "band_gap_with_spin_orbit_eV": 0.0, "states_at_fermi_level_with_spin_orbit_per_eV_per_atom": 0.36, "dimensions_of_bonding": 3, "is_polar": false, "nearest_neighbours_Å": {"Hf–Rh": 2.71, "Mg–Rh": 2.71}, "neighbours": {"Mg1": "8 Rh at 2.71 Å and 6 Mg (4 at 3.12 and 2 at 3.13 Å)", "Mg2": "8 Rh at 2.71 Å, 4 Hf at 3.12 Å and 2 Mg at 3.13 Å", "Mg3": "8 Rh at 2.71 Å, 4 Mg at 3.12 Å and 2 Hf at 3.13 Å", "Hf": "8 Rh at 2.71 Å and 6 Mg (4 at 3.12 and 2 at 3.13 Å)", "Rh": "6 Mg at 2.71 Å, 2 Hf at 2.71 Å and 6 Rh (4 at 3.12, 1 at 3.13 and 1 at 3.14 Å)"}, "lowest_mixture_of_other_formulas": [{"formula": "Mg5HfRh6", "space_group": "Cmmm", "share_of_atoms": 0.5, "formation_energy_eV_per_atom": -0.658, "structure_is_from": "Alexandria"}, {"formula": "Mg2HfRh3", "space_group": "P-3m1", "share_of_atoms": 0.5, "formation_energy_eV_per_atom": -0.805, "structure_is_by_analogy": true}], "energy_above_that_mixture_meV_per_atom": -7}, "structure": {"cell": {"a": 4.418, "c": 6.264}, "sites": [["Mg", "1a", 0, 0, 0], ["Mg", "1b", 0, 0, 0.5], ["Mg", "1c", 0.5, 0.5, 0], ["Hf", "1d", 0.5, 0.5, 0.5], ["Rh", "4i", 0, 0.5, 0.2496]], "relaxed_in": "r²SCAN", "before_relaxation": {"source": "a calculated one from the Open Quantum Materials Database", "space_group": "P4/mmm", "cell": {"a": 4.439, "c": 6.271}, "sites": [["Mg", "1a", 0, 0, 0], ["Mg", "1b", 0, 0, 0.5], ["Mg", "1c", 0.5, 0.5, 0], ["Hf", "1d", 0.5, 0.5, 0.5], ["Rh", "4i", 0, 0.5, 0.2498]]}}, "notes_on_the_results": {"notes": ["The relaxed crystal is itself among the listed phases, one from OQMD.", "No lower state came from starting with parallel spins."]}, "run_times": {"relaxation_and_ground_state": ["The learned potential PET-MAD, first guess at the structure, which DFT may not use (8 atoms): 12 s on 4 vCPUs (Intel Xeon).", "r²SCAN single point, 5 runs (8 atoms): from 9 s (256 k-points, light settings) to 14 s (720 k-points) on 4 vCPUs (AMD EPYC), summing to 56 s.", "r²SCAN relaxation (8 atoms, 294 k-points, 5 steps): 14 s on 4 vCPUs (AMD EPYC).", "r²SCAN single point with band energies (8 atoms, 392 k-points, bands at 186 k-points): 20 s on 4 vCPUs (AMD EPYC).", "r²SCAN single point with density of states (8 atoms, 245 k-points, 1,960-point k-mesh for the density of states): 12 s on 4 vCPUs (AMD EPYC).", "r²SCAN+SOC single point with density of states (8 atoms, 245 k-points, 1,960-point k-mesh for the density of states): 18 s on 16 vCPUs (AMD EPYC).", "Together these used 12 vCPU-minutes."]}}